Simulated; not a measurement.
{"formula": "Ba3GeO", "space_group": "Pnma", "property": "Seebeck coefficient against doping and temperature", "of": {"carriers": "electrons"}, "method": {"name": "Boltzmann equation at a constant relaxation time, on r²SCAN's bands with spin–orbit coupling and without rVV10", "program": "The DFT code and BoltzTraP2 26.3.1", "known_error": "In our tests on 18 doped crystals with gaps under 1 eV in r²SCAN, it missed 76 measured coefficients by 24 μV/K in the median, and nine in ten by under 100. Our checks add no k-points between the lines that a note describes, so a value can occasionally be off by several times what they show, above all where many bands cross near an edge, as in a supercell."}, "notes": ["The undoped values hang on the gap, and the coefficient above all on the assumption that electrons and holes have the same relaxation time. At 300 K they hold only for a perfect crystal, since a real one's defects can outnumber so few carriers.", "Each mass is that of one parabolic band with as many electrons and the same conductivity or Seebeck coefficient. Those are of the electrons alone, and count the undoped crystal's own among them.", "The values without an axis are for grains of all orientations side by side.", "While one sign of carrier conducts, the coefficient depends on how the relaxation time changes with energy, and not on its length. The second set of values has scattering in proportion to the density of states, which in doped crystals missed measurements by more, nearly always falling short, and sometimes had the wrong sign.", "Doping only moves the Fermi level in the static crystal's bands, which is crude at 10²¹ per cm³. Phonon drag and polarons are left out, and whether the crystal can be so doped or so heated isn't calculated."], "caution": "Some of these results are doubtful; see the notes after them.", "values": {"net_doping_per_cm3": [1e+18, 1e+19, 1e+20, 1e+21], "seebeck_coefficient_microvolt_per_K": {"300 K": [-408, -220, -86, -41], "600 K": [-215, -325, -172, -77], "900 K": [-23, -167, -232, -107]}, "seebeck_coefficient_with_scattering_by_density_of_states_microvolt_per_K": {"300 K": [-346, -160, -27, -14], "600 K": [-345, -245, -79, -21], "900 K": [-206, -226, -130, -30]}, "seebeck_coefficient_by_axis_microvolt_per_K": {"a": {"300 K": [-420, -231, -99, -42], "600 K": [-245, -347, -191, -83], "900 K": [-68, -208, -253, -118]}, "b": {"300 K": [-400, -210, -67, -41], "600 K": [-293, -302, -141, -68], "900 K": [-88, -197, -200, -91]}, "c": {"300 K": [-421, -237, -119, -42], "600 K": [-5, -356, -211, -78], "900 K": [119, -60, -257, -108]}}, "conductivity_over_relaxation_time_1e18_per_ohm_m_s": {"300 K": [0.059, 0.57, 4.5, 32], "600 K": [0.1, 0.48, 4.1, 30], "900 K": [0.68, 0.8, 3.7, 28]}, "conductivity_over_relaxation_time_by_axis_1e18_per_ohm_m_s": {"a": {"300 K": [0.048, 0.48, 4.4, 39], "600 K": [0.093, 0.45, 4.2, 37], "900 K": [0.67, 0.81, 4.1, 36]}, "b": {"300 K": [0.11, 1.0, 7.0, 31], "600 K": [0.14, 0.74, 5.7, 29], "900 K": [0.79, 0.99, 4.7, 27]}, "c": {"300 K": [0.023, 0.22, 2.2, 25], "600 K": [0.067, 0.24, 2.4, 24], "900 K": [0.58, 0.59, 2.5, 22]}}, "undoped_seebeck_coefficient_microvolt_per_K": {"300 K": null, "600 K": null, "900 K": -3}, "undoped_seebeck_coefficient_with_scattering_by_density_of_states_microvolt_per_K": {"300 K": -633, "600 K": -312, "900 K": -201}, "undoped_seebeck_coefficient_by_axis_microvolt_per_K": {"a": {"300 K": null, "600 K": null, "900 K": -48}, "b": {"300 K": -427, "600 K": -151, "900 K": -71}, "c": {"300 K": 464, "600 K": 235, "900 K": 139}}, "undoped_conductivity_over_relaxation_time_1e18_per_ohm_m_s": {"300 K": 0.0004, "600 K": 0.086, "900 K": 0.68}, "undoped_conductivity_over_relaxation_time_by_axis_1e18_per_ohm_m_s": {"a": {"300 K": 0.00033, "600 K": 0.078, "900 K": 0.66}, "b": {"300 K": 0.00056, "600 K": 0.11, "900 K": 0.78}, "c": {"300 K": 0.00031, "600 K": 0.07, "900 K": 0.58}}, "undoped_carriers_of_each_sign_per_cm3": {"300 K": 4000000000000000.0, "600 K": 1e+18, "900 K": 9.5e+18}, "fermi_level_above_the_conduction_band_bottom_eV": {"300 K": [-0.06, 0.01, 0.12, 0.36], "600 K": [-0.16, -0.06, 0.09, 0.35], "900 K": [-0.16, -0.12, 0.04, 0.32]}, "conductivity_mass_in_electron_masses": {"300 K": [0.48, 0.5, 0.62, 0.89], "600 K": [0.59, 0.6, 0.68, 0.93], "900 K": [0.71, 0.72, 0.76, 0.99]}, "seebeck_mass_in_electron_masses": {"300 K": [0.52, 0.53, 0.65, 1.4], "600 K": [0.66, 0.67, 0.81, 1.3], "900 K": [0.86, 0.87, 0.95, 1.3]}, "highest_power_factor_over_relaxation_time_1e10_W_per_m_K2_s": {"300 K": 5.4, "600 K": 18, "900 K": 33}, "doping_at_that_power_factor_per_cm3": {"300 K": 7e+20, "600 K": 7e+20, "900 K": 8e+20}, "seebeck_coefficient_at_that_power_factor_microvolt_per_K": {"300 K": -48, "600 K": -89, "900 K": -120}, "with_a_coefficient_of_at_least_100_microvolt_per_K": {"highest_power_factor_over_relaxation_time_1e10_W_per_m_K2_s": {"300 K": 3.3, "600 K": 18}, "doping_at_that_power_factor_per_cm3": {"300 K": 4e+19, "600 K": 5e+20}, "seebeck_coefficient_at_that_power_factor_microvolt_per_K": {"300 K": -124, "600 K": -100}}, "gap_of_these_bands_eV": 0.45}, "structure": {"cell": {"a": 7.58, "b": 10.705, "c": 7.511}, "sites": [["Ba", "4c", 0.0148, 0.25, 0.073], ["Ba", "8d", 0.217, 0.0379, 0.7162], ["Ge", "4c", 0.4706, 0.25, 0.9902], ["O", "4a", 0, 0, 0]], "relaxed_in": "r²SCAN+rVV10", "starting_structure": "a calculated one from the Materials Project"}, "ground_state": {"method": "r²SCAN+rVV10", "program": "dft", "energy_above_hull_meV_per_atom": 0, "magnetic_order": "none"}, "notes_on_the_results": {"notes": ["The undoped crystal's own electrons and holes change the coefficient by 10 μV/K or more up to 10¹⁸ per cm³ at 600 K and up to 10¹⁹ at 900 K, and the second set's often at heavier doping and lower temperature too. Those values hang on the gap, and on giving electrons and holes the same relaxation time. r²SCAN usually makes a gap too narrow.", "The bands have a gap of 0.45 eV, against a gap of 0.45 eV without spin–orbit coupling.", "Within 0.3 eV of their bottom, the conduction bands have minima at Γ (one valley) and at Γ (one valley, 0.17 eV higher).", "The sums count the calculated bands' states within 1.2 eV of the band edges, with BoltzTraP2's limit on the Fermi function's argument (fd._FD_XMAX) set to 60. For the second set, our script finds the mean squared velocity at each energy in bins of 0.005 meV, on up to eight randomly shifted k-meshes.", "BoltzTraP2 interpolated the bands from 393 k-points that symmetry leaves distinct, and misses further points near the edges by about 2 meV. The crystal's lattice planes lie up to 10.7 Å apart, so each k-point near a band edge was put on a line of 12 across the zone, at right angles to those planes. As a check, the sums were repeated with lines of half as many, and with a Fourier series that is smoother from one line to the next, each time with other random shifts. That changes the given tables of Seebeck coefficients and conductivities by 5% or less, with a coefficient's size taken as at least 86 μV/K and at most 500. Any that it changes by over 5%, or doesn't give, is null, as is an axis's coefficient wherever its conductivity is. So is any mass or power factor that rests on one, or itself changes by over 10%, or whose best doping isn't settled.", "The highest power factor is sought among the dopings of 10¹⁷ to 10²¹ per cm³ that give the coefficient the carriers' own sign, and leave the Fermi level within 0.5 eV of the gap. At 300 and 600 K its coefficient is under 100 μV/K in size, so the carriers' own conduction of heat would leave a poor thermoelectric.", "The remaining notes are on the crystal's structure and ground state.", "In r²SCAN+rVV10, a gap as narrow as this crystal's is often half the real one, or less."]}, "run_times": {"this_property": ["r²SCAN single point, 2 runs (20 atoms): 16 s (3×3×3 k-mesh) and 56 s (72 k-points) on 4 vCPUs (Intel Xeon Platinum 8259CL).", "r²SCAN single point with band energies, 3 runs (20 atoms, 36 k-points): from 16 s (bands at 4 k-points) to 59 s (bands at 72 k-points) on 4 vCPUs, summing to 98 s.", "r²SCAN+SOC single point with band energies, 6 runs (20 atoms, 36 k-points): from 26 s (bands at 6 k-points) to 2.5 min (bands at 101 k-points) on 16 vCPUs, summing to 9.2 min.", "BoltzTraP2, band interpolation and Boltzmann transport, 3 runs (20 atoms, 21 bands): from 16 s to 28 s (both of those: 393 irreducible k-points) on 4 vCPUs (AMD EPYC), summing to 64 s.", "BoltzTraP2, band interpolation and search for valleys (20 atoms, 21 bands, 197 irreducible k-points): 4 s on 4 vCPUs (Intel Xeon).", "Together these used 2.7 vCPU-hours."]}}